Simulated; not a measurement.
{"formula": "Zn4SeS3", "space_group": "P-43m", "property": "a dopant's or impurity's charge states, levels and formation energy", "of": {"defect": "Hf on Zn's site"}, "series": ["Guests on Zn's site in Zn4SeS3 (P-43m)", "Hf on Zn's site in different crystals"], "results": {"r²SCAN": {"method": {"name": "r²SCAN supercell at one k-point, searched from several starting structures in PBEsol, corrected for its size, and set against HSE06's band edges, with the energies of the states that are stable or nearly so from a larger supercell of 96 atoms", "program": "VASP 6.6.1 for the supercells and the alignment of the band edges, and our DFT code for the host's permittivities, gap in HSE06 and competing phases, with our own scripts for the search, the relaxations and the size correction", "known_error": "As it's run here, against 33 measured levels of 4d and 5d metals on a site (21 in Si or Ge), this method was 0.18 eV off on average, or 14% of the gap (35% at worst), and mostly too high, where guessing mid-gap is 26% off. Any that it didn't find in the gap (5) count as at its edge. That passed our mark. The tests of the method as it's run here weren't blind: the calculation, and our rules for which values count, were refined after results on those cases had been seen, though nothing was fitted to them. Formation energies were checked only for 8 interstitial 3d metals in Si, and were 0.43 eV (16%) from measured ones on average, and mostly too low.", "formation_energies": "They are VASP's, all raised by 0.03 eV, which is our DFT code's difference from it on single points at a charge of +2, each with its own elements. That is because VASP's PAW files here are lighter."}, "values": {"host_band_gap_in_HSE06_eV": 3.03, "stable_charges": [2, 1, 0], "transition_levels": [{"charges": "+2/+1", "above_valence_band_eV": 2.04, "below_conduction_band_eV": 1.0}, {"charges": "+1/0", "above_valence_band_eV": 2.52, "below_conduction_band_eV": 0.51}], "formation_energy_with_fermi_level_at_valence_band_top_eV": {"+2": -1.61, "+1": 0.43, "0": 2.95, "-1": 6.02, "-2": 9.55}, "formation_energy_with_fermi_level_in_mid_gap_eV": 1.43, "growth_for_these_energies": {"favours_the_defect": "most", "chemical_potentials_from_elements_at_0_K_eV": {"Hf": -1.48, "Zn": 0.0}, "in_equilibrium_with": ["the phases into which the crystal would decompose, in its place", "elemental Zn", "solid ZnS from the Materials Project", "solid HfS₂ from the Materials Project"]}, "unpaired_electrons": {"+2": 0, "+1": 1, "0": 0}, "capture_of_a_carrier": {"charge_before": 1, "captures": "hole", "zero_phonon_line_eV": 2.04, "relaxation_energy_eV": 0.29, "mean_phonon_energy_meV": 32, "huang_rhys_factor": 9.1, "classical_barrier_to_nonradiative_capture_eV": 2.63, "emission_peak_if_radiative_eV": 1.75, "emission_width_at_300_K_eV": 0.31}}, "bader_charges": {"method": "Bader's partition of r²SCAN's density in our DFT code, on VASP's structures and spins, in units of e. They are usually much smaller than formal charges.", "by_the_cell's_charge": {"+2": {"guest": 2.17, "atom_that_it_replaces": 0.93, "nearest_neighbours": [{"element": "Se", "count": 1, "mean_charge": -0.91, "in_the_perfect_crystal": -0.84}, {"element": "S", "count": 3, "mean_charge": -1.04, "in_the_perfect_crystal": -0.97}]}, "+1": {"guest": 1.86, "atom_that_it_replaces": 0.93, "nearest_neighbours": [{"element": "Se", "count": 1, "mean_charge": -0.94, "in_the_perfect_crystal": -0.84}, {"element": "S", "count": 3, "mean_charge": -1.07, "in_the_perfect_crystal": -0.97}]}, "0": {"guest": 1.95, "atom_that_it_replaces": 0.93, "nearest_neighbours": [{"element": "Zn", "count": 1, "mean_charge": 0.4, "in_the_perfect_crystal": 0.94}, {"element": "Se", "count": 1, "mean_charge": -0.95, "in_the_perfect_crystal": -0.84}, {"element": "S", "count": 3, "mean_charge": -1.06, "in_the_perfect_crystal": -0.97}]}}}, "second_code": {"method": "Our DFT code repeated the stable states in r²SCAN as single points on VASP's structures and spins, with its own PAW files and its own energies of the elements. It then searched each for a lower electronic state, with the spin free and the atoms held. The structures, the band edges, any change in a larger supercell and any hydrogen-like estimate are taken from the first calculation, so those aren't checked.", "levels_above_valence_band": {"(+2/+1)": {"VASP_eV": 2.04, "dft_eV": 2.03, "difference_as_percent_of_the_gap": -0.4}, "(+1/0)": {"VASP_eV": 2.52, "dft_eV": 2.56, "difference_as_percent_of_the_gap": 1.1}}, "formation_energy_from_the_elements_in_mid_gap": {"VASP_eV": -0.07, "dft_eV": -0.05}, "search_by_charge": {"+2": "It found no state more than 0.05 eV lower.", "+1": "It found no state more than 0.05 eV lower.", "0": "It found no state more than 0.05 eV lower."}}, "g0w0": {"method": "Our DFT code ran G₀W₀ from r²SCAN, without spin–orbit coupling, on the host's own cell, with a k-mesh of 3×3×3, and on the defect's closed shells, with the supercell's 48 sites and one k-point. A closed shell's quasiparticle gives the level with the atoms held, and our own code corrects that for the cell's size, taking its charge as a point. VASP's energy of the relaxation that follows is added where an electron leaves, and subtracted where one arrives. A level that takes several electrons at once is the mean of its steps. These levels weren't converged in the cell's size or checked against measurements, and a d or f level can depend strongly on the functional from which G₀W₀ starts.", "host's_gap_eV": 3.4, "levels": {"(+2/+1)": {"r²SCAN's_level_as_percent_of_HSE06's_gap": 67, "G₀W₀'s_level_above_its_valence_band_eV": 2.39, "as_percent_of_its_gap": 70, "steps": [{"from_charge": 2, "to_charge": 1, "G₀W₀'s_level_with_the_atoms_held_eV": 2.64, "r²SCAN's_relaxation_energy_eV": 0.28, "change_in_a_larger_supercell_eV": 0.03}]}, "(+1/0)": {"r²SCAN's_level_as_percent_of_HSE06's_gap": 83, "G₀W₀'s_level_above_its_valence_band_eV": 2.73, "as_percent_of_its_gap": 80, "steps": [{"from_charge": 0, "to_charge": 1, "G₀W₀'s_level_with_the_atoms_held_eV": 1.66, "r²SCAN's_relaxation_energy_eV": 1.11, "change_in_a_larger_supercell_eV": -0.03}]}}}}, "HSE06": {"method": {"name": "HSE06 supercell at one k-point, with the atoms relaxed from where r²SCAN left them after a search in PBEsol, and also from where the other hybrid did, and corrected for its size, with r²SCAN's changes of energy in a larger supercell of 96 atoms", "program": "Our DFT code, after the semilocal runs in VASP 6.6.1, with our own scripts for the search, the relaxations and the size correction", "known_error": "As it's run here, against 33 measured levels of 4d and 5d metals on a site (21 in Si or Ge), this method was 0.12 eV off on average, or 10% of the gap (32% at worst), and mostly too high, where guessing mid-gap is 26% off. Any that it didn't find in the gap (6) count as at its edge. That passed our mark. The tests of the method as it's run here weren't blind: the calculation, and our rules for which values count, were refined after results on those cases had been seen, though nothing was fitted to them."}, "values": {"host_band_gap_eV": 3.03, "stable_charges": [2, 1, 0], "transition_levels": [{"charges": "+2/+1", "above_valence_band_eV": 2.01, "below_conduction_band_eV": 1.02}, {"charges": "+1/0", "above_valence_band_eV": 2.66, "below_conduction_band_eV": 0.37}]}}, "DD-RSH-CAM": {"method": {"name": "DD-RSH-CAM supercell at one k-point, with the atoms relaxed from where r²SCAN left them after a search in PBEsol, and corrected for its size, with r²SCAN's changes of energy in a larger supercell of 96 atoms", "program": "Our DFT code, after the semilocal runs in VASP 6.6.1, with our own scripts for the search, the relaxations and the size correction", "known_error": "As it's run here, against 31 measured levels of 4d and 5d metals on a site (21 in Si or Ge), this method was 0.17 eV off on average, or 13% of the gap (32% at worst), and mostly too high, where guessing mid-gap is 25% off. Any that it didn't find in the gap (6) count as at its edge. That passed our mark. It gave no value for 2 more. The tests of the method as it's run here weren't blind: the calculation, and our rules for which values count, were refined after results on those cases had been seen, though nothing was fitted to them."}, "values": {"host_band_gap_eV": 3.71, "stable_charges": [2, 1, 0, -1], "transition_levels": [{"charges": "+2/+1", "above_valence_band_eV": 2.38, "below_conduction_band_eV": 1.32}, {"charges": "+1/0", "above_valence_band_eV": 3.13, "below_conduction_band_eV": 0.58}, {"charges": "0/-1", "above_valence_band_eV": 3.5, "below_conduction_band_eV": 0.21}], "capture_of_a_carrier": {"charge_before": 1, "captures": "hole", "zero_phonon_line_eV": 2.38, "relaxation_energy_eV": 0.37, "mean_phonon_energy_meV": 35, "huang_rhys_factor": 10.6, "classical_barrier_to_nonradiative_capture_eV": 2.73, "emission_peak_if_radiative_eV": 2.01, "emission_width_at_300_K_eV": 0.35}}}}, "formation_energy_from_the_elements_in_mid_gap": {"about": "The guest comes from its element at 0 K, and any atom that it replaces returns to its own, so no compound limits their chemical potentials. The Fermi level is in the middle of HSE06's gap, and each method has its own lowest charge there. The elements have r²SCAN's structures and magnetic orders in each method, but for weak moments and moves worth under 0.05 eV, and any change that r²SCAN found in a larger supercell is added in each. Unless it's noted otherwise, the r²SCAN and rev-vdW-DF2 values are VASP's, shifted by our DFT code's difference from it on single points in r²SCAN. The HSE06 value comes from the same code and supercells as its levels, with no dispersion forces. The rev-vdW-DF2 value comes from single points in VASP on r²SCAN's structures and spins, at each charge within 0.5 eV of the lowest in r²SCAN. HSE06's and rev-vdW-DF2's formation energies haven't been checked against measurements. HSE06's value rests on elemental Hf, and a hybrid is poorly suited to a metal with partly filled d bands.", "r²SCAN": {"program": "VASP, shifted towards our DFT code", "charge": 2, "energy_eV": -0.05}, "HSE06": {"program": "our DFT code", "charge": 2, "energy_eV": 0.09, "by_charge_with_fermi_level_at_valence_band_top_eV": {"+2": -2.94, "+1": -0.93, "0": 1.73}}, "rev-vdW-DF2": {"program": "VASP, shifted towards our DFT code", "charge": 2, "energy_eV": 0.15}, "agreement": {"on_the_sign": "too near zero to tell", "spread_eV": 0.2}}, "explaining_quantities": {"about": "These are for the first supercell, and the charges that came out stable, except those whose energy is only an estimate. Each functional relaxes from the last one's structure, and stops once it's predicted to gain under 8 meV more (16 in r²SCAN, after its first step), so distances may be a few hundredths of an Å off its own minimum, or still the last one's. One k-point can split bonds that should be equal, by as much as 6% for a soft centre in a narrow gap, and so a splitting of that size doesn't show a real distortion. A guest's move off its site may be false too. Orbitals are Kohn–Sham ones at the supercell's one k-point, which misses the band edges, and count from that functional's own valence-band top with no correction for the cell's charge, so they aren't transition levels. The nearest atoms needn't all be bonded.", "host_band_edges_on_r²SCAN's_structure_with_the_mean_potentials_aligned": {"r²SCAN": {"valence_band_top_eV": 0.0, "conduction_band_bottom_eV": 2.4}, "HSE06": {"valence_band_top_eV": -0.42, "conduction_band_bottom_eV": 2.62}}, "host_static_permittivity_in_r²SCAN_principal_values": [8.8, 8.8, 8.8], "r²SCAN": {"moments_and_shares": "within VASP's atomic spheres", "nearest_atoms_of_the_replaced_atom_Å": {"S": [2.34, 2.34, 2.34], "Se": [2.42]}, "by_charge": {"+2": {"no_atom_moved_in_this_functional": true, "nearest_atoms_Å": {"S": [2.41, 2.41, 2.41], "Se": [2.5]}, "guest_off_its_site_Å": 0.03, "largest_move_of_a_host_atom_Å": 0.13, "the_cell's_moment_μB": 0, "highest_filled_orbital": {"eV": -0.6, "percent_on_the_guest": 0}, "lowest_empty_orbital": {"eV": 2.15, "percent_on_the_guest": 75}}, "+1": {"no_atom_moved_in_this_functional": true, "nearest_atoms_Å": {"S": [2.44, 2.45, 2.45], "Se": [2.54]}, "guest_off_its_site_Å": 0.07, "largest_move_of_a_host_atom_Å": 0.14, "the_cell's_moment_μB": 1, "moment_on_the_guest_μB": 0.6, "highest_filled_orbital": {"eV": 2.12, "percent_on_the_guest": 76}, "lowest_empty_orbital": {"eV": 2.61, "percent_on_the_guest": 75}}, "0": {"nearest_atoms_Å": {"S": [2.42, 2.42, 2.46], "Zn": [2.74], "Se": [2.74]}, "guest_off_its_site_Å": 0.39, "largest_move_of_a_host_atom_Å": 1.01, "the_cell's_moment_μB": 0, "highest_filled_orbital": {"eV": 1.38, "percent_on_the_guest": 25}, "lowest_empty_orbital": {"eV": 2.65, "percent_on_the_guest": 71}}}}, "HSE06": {"moments_and_shares": "Hirshfeld's and Voronoi's, in our DFT code", "nearest_atoms_of_the_replaced_atom_Å": {"S": [2.34, 2.34, 2.34], "Se": [2.42]}, "by_charge": {"+2": {"nearest_atoms_Å": {"S": [2.4, 2.4, 2.41], "Se": [2.52]}, "guest_off_its_site_Å": 0.03, "largest_move_of_a_host_atom_Å": 0.13, "the_cell's_moment_μB": 0, "highest_filled_orbital": {"eV": -0.62, "percent_on_the_guest": 0}, "lowest_empty_orbital": {"eV": 2.88, "percent_on_the_guest": 55}}, "+1": {"nearest_atoms_Å": {"S": [2.46, 2.47, 2.47], "Se": [2.58]}, "guest_off_its_site_Å": 0.07, "largest_move_of_a_host_atom_Å": 0.16, "the_cell's_moment_μB": 1, "moment_on_the_guest_μB": 0.69, "highest_filled_orbital": {"eV": 2.13, "percent_on_the_guest": 60}, "lowest_empty_orbital": {"eV": 3.4, "percent_on_the_guest": 56}}, "0": {"nearest_atoms_Å": {"S": [2.42, 2.42, 2.46], "Se": [2.74], "Zn": [2.75]}, "guest_off_its_site_Å": 0.41, "largest_move_of_a_host_atom_Å": 0.96, "the_cell's_moment_μB": 0, "highest_filled_orbital": {"eV": 1.59, "percent_on_the_guest": 19}, "lowest_empty_orbital": {"eV": 3.36, "percent_on_the_guest": 48}}}}, "DD-RSH-CAM": {"moments_and_shares": "Hirshfeld's and Voronoi's, in our DFT code", "nearest_atoms_of_the_replaced_atom_Å": {"S": [2.34, 2.34, 2.34], "Se": [2.42]}, "by_charge": {"+2": {"nearest_atoms_Å": {"S": [2.4, 2.4, 2.41], "Se": [2.51]}, "guest_off_its_site_Å": 0.03, "largest_move_of_a_host_atom_Å": 0.13, "the_cell's_moment_μB": 0, "highest_filled_orbital": {"eV": -0.62, "percent_on_the_guest": 0}, "lowest_empty_orbital": {"eV": 3.51, "percent_on_the_guest": 54}}, "+1": {"nearest_atoms_Å": {"S": [2.45, 2.46, 2.46], "Se": [2.57]}, "guest_off_its_site_Å": 0.07, "largest_move_of_a_host_atom_Å": 0.15, "the_cell's_moment_μB": 1, "moment_on_the_guest_μB": 0.69, "highest_filled_orbital": {"eV": 2.27, "percent_on_the_guest": 60}, "lowest_empty_orbital": {"eV": 4.05, "percent_on_the_guest": 54}}, "0": {"nearest_atoms_Å": {"S": [2.41, 2.41, 2.45], "Se": [2.73], "Zn": [2.81]}, "guest_off_its_site_Å": 0.42, "largest_move_of_a_host_atom_Å": 0.85, "the_cell's_moment_μB": 0, "highest_filled_orbital": {"eV": 1.87, "percent_on_the_guest": 20}, "lowest_empty_orbital": {"eV": 4.02, "percent_on_the_guest": 48}}, "-1": {"nearest_atoms_Å": {"S": [2.45, 2.46, 2.51], "Se": [2.72], "Zn": [2.85, 2.94]}, "guest_off_its_site_Å": 0.38, "largest_move_of_a_host_atom_Å": 0.79, "the_cell's_moment_μB": 1, "moment_on_the_guest_μB": 0.67, "highest_filled_orbital": {"eV": 2.6, "percent_on_the_guest": 59}, "lowest_empty_orbital": {"eV": 4.4, "percent_on_the_guest": 42}}}}}, "structure": {"host": {"relaxed_in": "r²SCAN", "relaxed_by": "our DFT code", "cell": {"a": 5.459}, "sites": [["Zn", "4e", 0.2564, 0.2564, 0.2564], ["Se", "1a", 0, 0, 0], ["S", "3c", 0, 0.5, 0.5]], "starting_structure": "an ordered model of a disordered alloy, made by putting other elements into a structure from the Materials Project or the Crystallography Open Database and relaxing it with the learned potential PET-OMat"}, "defect_in_r²SCAN": {"supercell_vectors_Å": [[-5.459, -5.459, 5.459], [-5.459, 5.459, 5.459], [-5.459, 0.0, -10.918]], "the_16_nearest_atoms_from_the_guest_by_charge_Å": {"+2": [["S", 1.34, 1.36, -1.47], ["S", 1.34, -1.47, 1.36], ["S", -1.47, 1.36, 1.35], ["Se", -1.46, -1.44, -1.44], ["Zn", 2.7, 2.7, 0.06], ["Zn", 0.05, 2.7, 2.71], ["Zn", 2.71, 0.06, 2.72], ["Zn", 2.7, -0.08, -2.89], ["Zn", -0.11, 2.7, -2.89], ["Zn", 2.71, -2.89, -0.06], ["Zn", -2.9, -0.08, 2.71], ["Zn", -2.91, 2.71, -0.09], ["Zn", -0.07, -2.9, 2.72], ["Zn", 0.01, -2.87, -2.88], ["Zn", -2.89, -2.87, 0.03], ["Zn", -2.9, 0.05, -2.88]], "+1": [["S", 1.36, -1.52, 1.34], ["S", -1.5, 1.41, 1.33], ["S", 1.34, 1.41, -1.5], ["Se", -1.48, -1.46, -1.47], ["Zn", 2.66, 0.03, 2.65], ["Zn", -0.01, 2.71, 2.66], ["Zn", 2.67, 2.72, -0.03], ["Zn", -2.89, -0.04, 2.64], ["Zn", 2.64, -0.04, -2.89], ["Zn", -0.07, -2.89, 2.67], ["Zn", 2.68, -2.89, -0.08], ["Zn", -0.08, 2.7, -2.91], ["Zn", -2.91, 2.71, -0.08], ["Zn", -0.04, -2.85, -2.89], ["Zn", -2.89, -2.85, -0.04], ["Zn", -2.88, 0.03, -2.88]], "0": [["S", 1.14, -1.79, 1.16], ["S", 1.15, 1.12, -1.81], ["S", -1.9, 1.08, 1.12], ["Zn", 0.36, 1.93, 1.91], ["Se", -1.67, -1.53, -1.55], ["Zn", 2.26, 2.36, 0.0], ["Zn", 2.33, -0.08, 2.45], ["Zn", -0.36, 2.5, -3.06], ["Zn", 2.55, -3.06, -0.35], ["Zn", -0.35, -3.07, 2.56], ["Zn", 2.54, -0.36, -3.09], ["Zn", -3.18, 2.48, -0.25], ["Zn", -3.16, -0.29, 2.52], ["S", 3.88, 1.1, 1.14], ["Zn", -0.29, -2.95, -3.0], ["S", 1.07, 1.12, 4.01]]}}}, "notes": {"on all the methods": ["Charges from +2 to −4 were calculated, in a supercell of 48 atoms whose images lie 9.5 Å apart. There, at one mean-value k-point, away from Γ, VASP relaxed 70 defect structures with PBEsol, and then, with r²SCAN, the best at each charge that the defect held. A relaxation stops, often at its first step in the second functional, once it is predicted to gain under 4 meV more in the first or 8 meV in the second (16 after its first step), and that gain is counted. One that runs out of steps may have up to 50 meV left. The size correction (after Kumagai and Oba) uses a static permittivity of 8.8. Of the structures in PBEsol, 24 began from random distortions, at charges of +2, +1, 0 and −1. Where PBEsol left other forms near the best there, the lowest few were relaxed in r²SCAN too. Last, ten in PBEsol began from the best structure of a nearby charge. That stage found no clearly lower state that is counted.", "Only the nearest neighbours are listed, so longer bonds may be left out.", "Every value leaves out spin–orbit coupling, which in r²SCAN narrows the host's gap by 0.05 eV (2%). It is strong in the 5d shell of Hf, so any level or spin that involves that shell is less sure.", "The host was relaxed with its symmetry kept. On a coarser k-mesh that both codes took, VASP's gap with the supercell's PAW files differs from our DFT code's in HSE06 by −0.020 eV (−0.7%), and in DD-RSH-CAM by −0.018 eV (−0.5%).", "DD-RSH-CAM's share of exact exchange comes from the electronic permittivity in r²SCAN, and wasn't made self-consistent. Fitted to the screening in the random-phase approximation on r²SCAN's bands, its inverse range is 1.28 Å⁻¹.", "The search can still miss a lower structure. In 91 settled defects of a random sample, twelve further random starting structures at each charge that they held lowered the least energy at some Fermi level by over 0.1 eV in 11, in r²SCAN's first supercell. The median of those falls was 0.4 eV (17% of the gap), and the largest 1.9 eV. Counting unstable charges too, 27 of 424 states fell by over 0.1 eV. This record's values include no such further random structures.", "To scale any error here, 0.1 eV is 3.3% of this crystal's gap in HSE06. The tests and other runs of ours that the methods' notes cite mostly used earlier builds of the programs."], "on r²SCAN": ["Aligned by the mean electrostatic potential, HSE06's valence-band top lies 0.42 eV below r²SCAN's, and its conduction-band bottom 0.22 eV above r²SCAN's, whose gap is 2.40 eV with the supercell's settings. Unless it is said below, a deep level stays put while those edges move, so its depth changes by that edge's shift.", "With r²SCAN, VASP also relaxed the states that are stable or nearly so in a larger supercell, of 96 atoms whose images lie 13.4 Å apart, and corrected them likewise. That changed their energies by −0.06 eV at +2, −0.02 eV at +1, −0.05 eV at 0 and +0.03 eV at −1. The results include those changes, while the structures and the relaxation that follows a capture are the first cell's. Any other charge takes the change of the nearest one that was repeated.", "No negative state was found to be stable in the gap (though the crossing (0/−1) lies only 0.03 eV inside the conduction band).", "At a charge of +2, it has 3 S at 2.41 Å and 1 Se at 2.50 Å, where Zn had 3 S at 2.34 Å and 1 Se at 2.42 Å. At a charge of +1, with one unpaired electron and 80% of the atoms' spin on one Hf, it has 3 S at 2.45 Å and 1 Se at 2.54 Å, where Zn had 3 S at 2.34 Å and 1 Se at 2.42 Å. At a charge of 0, it has 3 S at 2.42 to 2.46 Å, 1 Zn at 2.74 Å and 1 Se at 2.74 Å, where Zn had 3 S at 2.34 Å and 1 Se at 2.42 Å, and lies 0.4 Å off the site, and one Zn atom has moved 1.0 Å towards the defect's site.", "At a charge of −2 it or the atoms near it can rearrange, but the best such structure that was found misses being stable by 0.53 eV where it comes nearest: it has 3 S at 2.42 to 2.59 Å, 1 Se at 2.75 Å and 2 Zn at 2.80 to 2.91 Å, where Zn had 3 S at 2.34 Å and 1 Se at 2.42 Å, and lies 0.5 Å off the site, and 2 Zn atoms have moved 0.9 to 1.1 Å towards the defect's site.", "These energies put the crystal 8 meV per atom above its competing phases of other formulas, which is within the functional's error, so it is taken as level with them, which narrows the chemical potentials' range or fixes them.", "At a charge of +1 the defect can capture a hole from the valence-band top, which frees 2.04 eV. The atoms then move, by 1.7 amu^½ Å in mass-weighted distance, and give 0.29 eV to phonons, so the emission peaks at 1.75 eV. Of that relaxation, 0.13 eV is the correction for the cell's size, mostly for the ions' polarisation beyond it. The motion and its forces are only those within the cell. By the forces that set off that motion, the phonons' mean energy is 32 meV, and so the Huang–Rhys factor is 9.1. That makes the band 0.23 eV wide at half its height in the cold, and 0.31 eV at 300 K. The two states' parabolas cross 2.6 eV up, which is the classical barrier to capture without light. Any error in HSE06's gap passes into these energies. Stiff modes rule the phonons' mean energy, so the Huang–Rhys factor is a lower bound. This isn't the light of a transition within Hf's own d or f shells, which wasn't calculated. In our tests of an earlier version of this method in GaN, emission peaks were 0.15 to 0.9 eV too low, or 4 to 26% of its gap.", "Where Hf has a partly filled d or f shell, its levels are less sure, since r²SCAN misplaces such a shell.", "With the Fermi level at the valence-band top, the formation energy is 13.30 eV at a charge of −3 and 18.58 eV at −4. By these runs those charges are never stable, and in a larger cell the defect may not keep them.", "With the Fermi level less than 0.80 eV above the valence-band top its energy is below zero, so it would form until it had pushed the Fermi level back.", "HSE06 often makes so wide a gap too narrow, by a few tenths of an eV or, in the widest, by over 2 eV, so levels may lie further from one edge or both than is given, and one just inside the true gap may be missed. The edges' error also passes into the formation energies of charged states, and of those with a shallow or localised carrier.", "The chemical potentials rest on energies at 0 K in r²SCAN, by our DFT code, of the elements, the host and any competing phases, each relaxed within its symmetry and searched for lower magnetic states in small cells. Those phases were picked from lists of known and predicted crystals by earlier calculations and learned potentials' estimates, so one may have been missed. Unmeasured cells that seem to be only the host with a little of the guest weren't counted."], "on HSE06": ["Our DFT code then relaxed the perfect cell and nine of the defect's structures in HSE06, on the same lattice. The perfect cell's atoms hardly moved. The valence-band top and the gap of 3.03 eV are HSE06's by our DFT code for the crystal's own cell, whose atoms were relaxed likewise, but on a k-mesh and with its symmetry kept. That hardly changed the gap.", "At each structure's end our DFT code searched for a lower electronic state, with the net spin free. The atoms were held in that search, so it can miss a state that is lower only once they have moved. For the states that count it found none more than 0.03 eV lower.", "At a charge of −2 the defect was also relaxed from the structure and spin that it has in DD-RSH-CAM, which gave no clearly lower state that it holds tightly.", "With r²SCAN, VASP also relaxed the states that are stable or nearly so in a larger supercell, of 96 atoms whose images lie 13.4 Å apart, and corrected them likewise. That changed their energies by −0.06 eV at +2, −0.02 eV at +1, −0.05 eV at 0 and +0.03 eV at −1. HSE06 wasn't run in that cell, and its energies at those charges are given the same changes. Any other charge takes the change of the nearest one that was repeated.", "No negative state was found to be stable in the gap (though the crossing (0/−1) lies only 0.04 eV inside the conduction band).", "Counting from the valence-band top, the study from r²SCAN's energies, in the same gap, has (+2/+1) at 2.04 eV; (+1/0) at 2.52 eV.", "At a charge of +2, it has 3 S at 2.40 Å and 1 Se at 2.52 Å, where Zn had 3 S at 2.34 Å and 1 Se at 2.42 Å. At a charge of +1, with one unpaired electron and 69% of the atoms' spin on one Hf, it has 3 S at 2.47 Å and 1 Se at 2.58 Å, where Zn had 3 S at 2.34 Å and 1 Se at 2.42 Å. At a charge of 0, it has 3 S at 2.42 to 2.46 Å, 1 Se at 2.74 Å and 1 Zn at 2.75 Å, where Zn had 3 S at 2.34 Å and 1 Se at 2.42 Å, and lies 0.4 Å off the site, and one Zn atom has moved 1.0 Å towards the defect's site.", "At a charge of −2 it can rearrange, but the best such structure that was found misses being stable by 0.69 eV where it comes nearest: it has 3 S at 2.42 to 2.59 Å, 1 Se at 2.74 Å and 2 Zn at 2.84 to 2.92 Å, where Zn had 3 S at 2.34 Å and 1 Se at 2.42 Å, and lies 0.5 Å off the site, and 2 Zn atoms have moved 0.9 to 1.1 Å towards the defect's site.", "The defect's own relaxation in HSE06 gained 0.00 eV at +2, 0.00 eV at +1, 0.01 eV at 0, 0.02 eV at −1, 0.03 eV at −2, 0.03 eV at −3 and 0.03 eV at −4.", "Of that relaxation, 0.15 eV is the correction for the cell's size, mostly for the ions' polarisation beyond it. The motion and its forces are only those within the cell. By the forces that set off that motion, the phonons' mean energy is 35 meV, and so the Huang–Rhys factor is 11. That makes the band 0.27 eV wide at half its height in the cold, and 0.35 eV at 300 K. The two states' parabolas cross 1.7 eV up, which is the classical barrier to capture without light. Any error in HSE06's gap passes into these energies. Stiff modes rule the phonons' mean energy, so the Huang–Rhys factor is a lower bound. This isn't the light of a transition within Hf's own d or f shells, which wasn't calculated. This hybrid's light, as it's calculated here, wasn't checked against measurement.", "Where Hf has a partly filled d or f shell, its levels are less sure, since its starting structures and spins come from semilocal functionals, and a hybrid too can misplace such a shell.", "HSE06 often makes so wide a gap too narrow, by a few tenths of an eV or, in the widest, by over 2 eV, so levels may lie further from one edge or both than is given, and one just inside the true gap may be missed."], "on DD-RSH-CAM": ["Our DFT code then relaxed the perfect cell and nine of the defect's structures in DD-RSH-CAM, on the same lattice. The perfect cell's atoms hardly moved. The valence-band top and the gap of 3.71 eV are DD-RSH-CAM's by our DFT code for the crystal's own cell, whose atoms were relaxed likewise, but on a k-mesh and with its symmetry kept. That widened the gap by 0.01 eV. DD-RSH-CAM's share of exact exchange falls from 100% at short range to 18% at long range, which is the inverse of the crystal's electronic permittivity, and is half way between at 0.4 Å.", "At each structure's end our DFT code searched for a lower electronic state, with the net spin free. The atoms were held in that search, so it can miss a state that is lower only once they have moved. For the states that count it found none more than 0.03 eV lower.", "With r²SCAN, VASP also relaxed the states that are stable or nearly so in a larger supercell, of 96 atoms whose images lie 13.4 Å apart, and corrected them likewise. That changed their energies by −0.06 eV at +2, −0.02 eV at +1, −0.05 eV at 0 and +0.03 eV at −1. DD-RSH-CAM wasn't run in that cell, and its energies at those charges are given the same changes. Any other charge takes the change of the nearest one that was repeated.", "As the Fermi level rises through the gap, the defect's charge goes from +2 to +1, then 0, then −1. (+2/+1) lies 2.38 eV above the valence-band top and 1.32 eV below the conduction-band bottom. (+1/0) lies 3.13 eV above the valence-band top and 0.58 eV below the conduction-band bottom. (0/−1) lies 3.50 eV above the valence-band top and 0.21 eV below the conduction-band bottom.", "Counting from the valence-band top, the study from r²SCAN's energies, in HSE06's gap of 3.0 eV, has (+2/+1) at 2.04 eV; (+1/0) at 2.52 eV. That puts (+2/+1) 1.00 eV and (+1/0) 0.51 eV below HSE06's conduction-band bottom.", "At a charge of +2, it has 3 S at 2.40 Å and 1 Se at 2.51 Å, where Zn had 3 S at 2.34 Å and 1 Se at 2.42 Å. At a charge of +1, with one unpaired electron and 69% of the atoms' spin on one Hf, it has 3 S at 2.45 Å and 1 Se at 2.57 Å, where Zn had 3 S at 2.34 Å and 1 Se at 2.42 Å. At a charge of 0, it has 3 S at 2.41 to 2.45 Å, 1 Se at 2.73 Å and 1 Zn at 2.81 Å, where Zn had 3 S at 2.34 Å and 1 Se at 2.42 Å, and lies 0.4 Å off the site, and one Zn atom has moved 0.9 Å towards the defect's site. At a charge of −1, with one unpaired electron and 67% of the atoms' spin on one Hf, it has 3 S at 2.45 to 2.51 Å, 1 Se at 2.72 Å and 2 Zn at 2.85 to 2.94 Å, where Zn had 3 S at 2.34 Å and 1 Se at 2.42 Å, and lies 0.4 Å off the site, and one Zn atom has moved 0.8 Å towards the defect's site.", "The defect's own relaxation in DD-RSH-CAM gained 0.01 eV at +2, 0.00 eV at +1, 0.06 eV at 0, 0.06 eV at −1, 0.06 eV at −2, 0.12 eV at −3 and 0.07 eV at −4.", "At a charge of +1 the defect can capture a hole from the valence-band top, which frees 2.38 eV. Of that relaxation, 0.15 eV is the correction for the cell's size, mostly for the ions' polarisation beyond it. The motion and its forces are only those within the cell. By the forces that set off that motion, the phonons' mean energy is 35 meV, and so the Huang–Rhys factor is 11. That makes the band 0.27 eV wide at half its height in the cold, and 0.35 eV at 300 K. The two states' parabolas cross 2.7 eV up, which is the classical barrier to capture without light. Any error in DD-RSH-CAM's gap passes into these energies. Stiff modes rule the phonons' mean energy, so the Huang–Rhys factor is a lower bound. This isn't the light of a transition within Hf's own d or f shells, which wasn't calculated. This hybrid's light, as it's calculated here, wasn't checked against measurement.", "Where Hf has a partly filled d or f shell, its levels are less sure, since its starting structures and spins come from semilocal functionals, and a hybrid too can misplace such a shell."]}, "run_times": ["HSE06 single point, with a search for lower states, in our DFT code, 2 runs (48 atoms): 71 to 111 s each on 8 vCPUs (AMD EPYC, Intel Xeon).", "HSE06 relaxation, with a search for lower states, in our DFT code, 10 runs (48 atoms): 55 to 964 s each on 8 vCPUs (AMD EPYC, Intel Xeon).", "HSE06 band edges of the host in our DFT code (8 atoms): 5 s on 16 vCPUs (AMD EPYC).", "HSE06 relaxation of the host's own cell in our DFT code (8 atoms): 12 s on 8 vCPUs (AMD EPYC).", "HSE06 band edges of the host in our DFT code (8 atoms): 9 s on 8 vCPUs (AMD EPYC).", "DD-RSH-CAM single point, with a search for lower states, in our DFT code, 2 runs (48 atoms): 72 to 128 s each on 8 vCPUs (AMD EPYC).", "DD-RSH-CAM relaxation, with a search for lower states, in our DFT code, 10 runs (48 atoms): 63 to 1,324 s each on 8 vCPUs (AMD EPYC, Intel Xeon).", "DD-RSH-CAM band edges of the host in our DFT code (8 atoms): 8 s on 16 vCPUs (AMD EPYC).", "DD-RSH-CAM relaxation of the host's own cell in our DFT code (8 atoms): 11 s on 8 vCPUs (AMD EPYC).", "DD-RSH-CAM band edges of the host in our DFT code (8 atoms): 12 s on 8 vCPUs (AMD EPYC).", "HSE06 single point of a reference in our DFT code, 2 runs (2 atoms): 15 to 21 s each on 8 vCPUs (AMD EPYC).", "r²SCAN single point, with a search for lower states, in our DFT code, 4 runs (48 atoms): 29 to 166 s each on 8 vCPUs (AMD EPYC, Intel Xeon).", "r²SCAN single point of a reference in our DFT code, 2 runs (2 atoms): 4 to 7 s each on 8 vCPUs (AMD EPYC).", "G₀W₀ of the host in our DFT code (8 atoms): 8 s on 16 vCPUs (AMD EPYC).", "G₀W₀ of a doped supercell in our DFT code, 2 runs (48 atoms): 46 to 54 s each on 16 vCPUs (AMD EPYC)."]}